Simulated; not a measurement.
{"material": "amorphous Si₁O₁.₄₅N₀.₃₆ on monolayer WS₂", "family": "amorphous insulators on monolayer channels", "design": {"channel": "WS2", "host": "Si", "guest": null, "share": 0.1, "nitrogen": 0.2}, "what": "one periodic stack of amorphous Si₁O₁.₄₅N₀.₃₆ and monolayer WS₂, with two interfaces", "formula": "W12H8N18O71S24Si47", "method": "A stack is periodic, with one perfect trigonal prismatic sheet of 12 formula units between the two faces of a film of the insulator. The film was melted and quenched alone by the learned potential PET-MAD, with every mass set to 25 u, and four hydrogens on each face, which extra anions balance (two H₂O in an oxide). Restraints kept it within 21 Å, the anions apart, and each hydrogen on an anion near its face. That potential, with D3's dispersion, laid the sheet on the film and set the stack's height. Then r²SCAN+rVV10 relaxed its atoms for up to about eight steps at Γ, and r²SCAN at one other k-point lined up the sheet and the film's middle by the potentials at their atoms. The insulator's edges are medians over 6 cells of the glass alone, which PET-MAD quenched and r²SCAN relaxed. They are from PBE0 with 1/ε∞ of exact exchange, in one snapshot of PET-MAD's zero-point and 300 K vibrations. The sheet is cut from the 2H crystal, as r²SCAN+rVV10 relaxes that. Its edges are the free sheet's in HSE06, each moved as spin–orbit coupling moves r²SCAN's. The code is our DFT code, but for the crystal, the spin–orbit shifts and the glass's ε∞, which are VASP's.", "check_against_measurements": {"summary": "This method failed its check, against 20 barriers for holes by photoemission on MoS₂ and WS₂ of one or more layers. A change of insulator was 1.31 eV off (root mean square), where 0.5 was allowed and predicting no change gives 1.28. The values were 1.0 eV off, and the worst, one each of TiO₂ and ZnO, 2.5 eV. Three changes of channel on silica were 0.95 eV off, against 0.57. Six conduction edges by internal photoemission were from 0.4 eV too low to 1.4 eV too high. These figures are from before hydrogen was tethered to the anions in the melt. The channel's gap, which the barrier for electrons subtracts, is unchecked, as are the density, the permittivity and the bonds.", "properties": {}}, "caveats": ["The barriers rest on the dipoles of the film's faces, which the potential and the assumed amount of hydrogen set, and the standard errors leave that out. The potential feels no long-range field, and nothing keeps a film unpolarised. So a stack's barriers are for the film's middle, between faces whose own can differ by 2 eV. An insulator that is grown on a sheet may meet it quite differently, and its screening of the sheet's gap isn't included.", "A stack has a gap if r²SCAN gives it over 0.3 eV at its one k-point. The others are averaged in, and the mean is unsound if they are the majority.", "By our own rule, a cell is partly crystallised if its cations' strongest Bragg peak is over half a perfect crystal's. Glassy ones have 0.15 to 0.4 of it, and some lie between.", "The hybrid's gaps of these glasses can miss those of real films by about 2 eV either way. Silica's is 9.9 eV against a measured 8.9 (Afanas'ev and Stesmans, 2000).", "The quick quench leaves defects in some films, such as molecules of water, or silicon with under four anions."], "against_photoemission": "This very pair wasn't compared. In the check's SiO₂ on monolayer WS₂, the barrier for holes is 0.97 eV above one group's measured value. In the check's SiO₂ on multilayer WS₂, the insulator's conduction edge over the channel's valence edge is 0.59 eV above one group's measured value, and the barrier for holes is 0.85 eV above one group's measured value. Nitrogen moves the valence edge, and this design may miss by another amount.", "this_stack": {"electron_barrier_ev": 2.502, "hole_barrier_ev": 2.802, "r2scan_gap_at_one_k_point_ev": 2.122}, "mean_of_all_stacks": {"electron_barrier_ev": 2.505, "hole_barrier_ev": 2.801, "percent_with_a_gap": 81.25}, "partly_crystallised": false, "strongest_bragg_peak_of_the_cations": 0.206, "closest_pair_across_without_hydrogen": {"atoms": "S–O", "angstrom": 2.98}, "hydrogens_on_no_anion": 0, "oxygens_with_two_or_more_hydrogens": 0, "silicons_with_under_four_anions": 1, "quench_ps": 13.8, "structure_from_learned_potential": {"lattice_angstrom": [[10.97, 0.0, 0.0], [-5.485, 9.5, 0.0], [0.0, 0.0, 28.531]], "sites_fractional": [["W", 0.1473, 0.6757, 0.0528], ["S", 0.8145, 0.3423, 0.9973], ["S", 0.8144, 0.3422, 0.1069], ["W", 0.3138, 0.0089, 0.0518], ["S", 0.9814, 0.6751, 0.9976], ["S", 0.9808, 0.6764, 0.107], ["W", 0.1466, 0.1752, 0.0515], ["S", 0.8135, 0.8419, 0.9975], ["S", 0.8146, 0.8423, 0.1069], ["W", 0.314, 0.5092, 0.0525], ["S", 0.9789, 0.1743, 0.9976], ["S", 0.9814, 0.1758, 0.1067], ["W", 0.481, 0.8426, 0.0524], ["S", 0.1477, 0.5104, 0.9983], ["S", 0.1465, 0.5079, 0.1069], ["W", 0.4812, 0.3422, 0.0521], ["S", 0.147, 0.0085, 0.9969], ["S", 0.1463, 0.0095, 0.1056], ["W", 0.6474, 0.6752, 0.0524], ["S", 0.3144, 0.3431, 0.9975], ["S", 0.3131, 0.3412, 0.1065], ["W", 0.8133, 0.0083, 0.0524], ["S", 0.4805, 0.6757, 0.9978], ["S", 0.4806, 0.6759, 0.1071], ["W", 0.6473, 0.1755, 0.0521], ["S", 0.314, 0.8414, 0.9977], ["S", 0.3141, 0.8432, 0.1068], ["W", 0.8137, 0.5086, 0.0523], ["S", 0.4807, 0.1753, 0.9972], ["S", 0.4796, 0.1748, 0.1067], ["W", 0.9802, 0.8418, 0.0518], ["S", 0.6477, 0.5092, 0.9974], ["S", 0.6472, 0.5086, 0.107], ["W", 0.9803, 0.3417, 0.0521], ["S", 0.647, 0.0084, 0.9975], ["S", 0.6474, 0.0094, 0.107], ["Si", 0.7333, 0.7222, 0.8039], ["N", 0.9244, 0.3512, 0.6821], ["O", 0.8634, 0.0338, 0.7995], ["O", 0.255, 0.6462, 0.2034], ["O", 0.4859, 0.0774, 0.5517], ["O", 0.1184, 0.4354, 0.3144], ["N", 0.1415, 0.1093, 0.7791], ["Si", 0.2971, 0.3754, 0.6861], ["O", 0.3384, 0.817, 0.582], ["O", 0.6744, 0.5628, 0.822], ["Si", 0.8637, 0.2125, 0.7209], ["O", 0.9913, 0.4579, 0.5988], ["O", 0.3104, 0.8616, 0.2607], ["Si", 0.9075, 0.8143, 0.6089], ["O", 0.0407, 0.6804, 0.4907], ["O", 0.4329, 0.1165, 0.4462], ["O", 0.5954, 0.1783, 0.6961], ["O", 0.4571, 0.2729, 0.325], ["O", 0.0752, 0.585, 0.4055], ["O", 0.2347, 0.9229, 0.515], ["O", 0.2613, 0.8413, 0.7407], ["Si", 0.4534, 0.7309, 0.4743], ["O", 0.2612, 0.0823, 0.3792], ["O", 0.0042, 0.2162, 0.7379], ["Si", 0.0736, 0.1179, 0.7245], ["Si", 0.6483, 0.1102, 0.5593], ["Si", 0.9382, 0.4311, 0.415], ["O", 0.0334, 0.7801, 0.2495], ["Si", 0.6432, 0.0941, 0.6606], ["Si", 0.5591, 0.8705, 0.8142], ["Si", 0.2445, 0.6836, 0.4092], ["O", 0.3539, 0.4682, 0.5592], ["Si", 0.6881, 0.6904, 0.5389], ["Si", 0.8769, 0.7914, 0.7133], ["O", 0.3943, 0.8359, 0.8237], ["O", 0.6087, 0.728, 0.3359], ["Si", 0.9472, 0.6602, 0.2887], ["Si", 0.402, 0.9105, 0.7718], ["N", 0.6318, 0.3257, 0.8633], ["O", 0.2237, 0.9879, 0.2009], ["O", 0.6558, 0.0206, 0.8417], ["Si", 0.0925, 0.1461, 0.6204], ["O", 0.3412, 0.2527, 0.5009], ["O", 0.8388, 0.9504, 0.4541], ["N", 0.5934, 0.7158, 0.4967], ["Si", 0.2685, 0.3159, 0.5349], ["Si", 0.4379, 0.6524, 0.3315], ["O", 0.1607, 0.2181, 0.3256], ["O", 0.4378, 0.0274, 0.356], ["O", 0.6194, 0.3514, 0.7665], ["O", 0.842, 0.7044, 0.3136], ["Si", 0.0226, 0.6091, 0.617], ["N", 0.2154, 0.02, 0.2971], ["O", 0.62, 0.9492, 0.5681], ["O", 0.9994, 0.3739, 0.4553], ["Si", 0.4535, 0.2696, 0.4625], ["Si", 0.0853, 0.4918, 0.6964], ["Si", 0.9058, 0.2976, 0.6238], ["N", 0.9731, 0.9689, 0.3647], ["O", 0.8436, 0.7394, 0.6593], ["O", 0.0876, 0.5647, 0.7473], ["Si", 0.0725, 0.2679, 0.8641], ["N", 0.8944, 0.4867, 0.2733], ["O", 0.9894, 0.7486, 0.734], ["N", 0.4301, 0.4413, 0.651], ["Si", 0.9945, 0.4774, 0.3185], ["O", 0.9504, 0.9598, 0.7132], ["O", 0.0514, 0.9035, 0.4498], ["O", 0.3235, 0.3652, 0.7428], ["O", 0.4854, 0.6959, 0.6101], ["O", 0.6087, 0.5641, 0.5758], ["Si", 0.4895, 0.8409, 0.6033], ["N", 0.1692, 0.1967, 0.6749], ["O", 0.5151, 0.9379, 0.6497], ["Si", 0.7423, 0.3445, 0.4928], ["O", 0.551, 0.8091, 0.4269], ["O", 0.798, 0.8207, 0.5729], ["O", 0.617, 0.7639, 0.822], ["O", 0.8969, 0.3758, 0.3614], ["O", 0.7927, 0.3976, 0.4394], ["Si", 0.199, 0.3703, 0.3457], ["Si", 0.6898, 0.8028, 0.4456], ["N", 0.2892, 0.6011, 0.4542], ["Si", 0.1112, 0.7128, 0.7245], ["O", 0.7307, 0.1989, 0.5127], ["O", 0.1682, 0.334, 0.4979], ["O", 0.4272, 0.8492, 0.4985], ["O", 0.1208, 0.3522, 0.9129], ["Si", 0.6101, 0.2048, 0.7527], ["N", 0.3786, 0.4754, 0.3412], ["Si", 0.4771, 0.4013, 0.3604], ["O", 0.8428, 0.4608, 0.5306], ["Si", 0.1652, 0.4198, 0.4536], ["O", 0.8007, 0.6677, 0.508], ["O", 0.407, 0.6856, 0.2791], ["N", 0.7656, 0.2074, 0.7685], ["N", 0.7712, 0.7398, 0.4087], ["O", 0.0489, 0.1069, 0.8666], ["N", 0.1011, 0.6465, 0.668], ["O", 0.1915, 0.349, 0.8242], ["O", 0.2136, 0.4686, 0.6859], ["N", 0.2534, 0.8411, 0.4252], ["O", 0.1938, 0.2003, 0.5754], ["N", 0.7274, 0.1972, 0.6108], ["Si", 0.802, 0.1354, 0.8164], ["N", 0.9668, 0.6984, 0.5846], ["Si", 0.37, 0.7646, 0.2388], ["Si", 0.1944, 0.9097, 0.2512], ["O", 0.9198, 0.2529, 0.8512], ["O", 0.766, 0.0779, 0.6874], ["Si", 0.4648, 0.5345, 0.604], ["O", 0.984, 0.2085, 0.6121], ["N", 0.9052, 0.8359, 0.8239], ["O", 0.5395, 0.8939, 0.7573], ["O", 0.7403, 0.7239, 0.7467], ["O", 0.64, 0.5106, 0.3554], ["O", 0.4119, 0.3181, 0.8214], ["O", 0.4638, 0.0791, 0.7757], ["Si", 0.9263, 0.902, 0.417], ["Si", 0.9957, 0.0161, 0.8176], ["O", 0.5958, 0.3434, 0.4924], ["O", 0.1684, 0.3585, 0.4015], ["Si", 0.3685, 0.9184, 0.536], ["Si", 0.5829, 0.3916, 0.8181], ["Si", 0.364, 0.1061, 0.3294], ["O", 0.0248, 0.9754, 0.6178], ["O", 0.3394, 0.6957, 0.3638], ["Si", 0.7231, 0.681, 0.3529], ["Si", 0.1408, 0.8365, 0.4697], ["O", 0.4461, 0.3492, 0.4152], ["Si", 0.2713, 0.2856, 0.7924], ["Si", 0.1214, 0.059, 0.3399], ["O", 0.0614, 0.6504, 0.324], ["Si", 0.3499, 0.0061, 0.4051], ["O", 0.5069, 0.8735, 0.2085], ["Si", 0.9125, 0.6278, 0.5276], ["H", 0.1857, 0.5585, 0.2169], ["H", 0.8086, 0.4115, 0.257], ["H", 0.5502, 0.8342, 0.189], ["H", 0.3177, 0.0349, 0.1885], ["H", 0.9576, 0.7857, 0.8333], ["H", 0.7325, 0.3662, 0.8736], ["H", 0.2104, 0.372, 0.9256], ["H", 0.5701, 0.2266, 0.8748]]}, "structure_after_r2scan": {"lattice_angstrom": [[10.97, 0.0, 0.0], [-5.485, 9.5, 0.0], [0.0, 0.0, 28.531]], "sites_fractional": [["W", 0.1152, 0.6842, 0.0511], ["S", 0.7822, 0.3511, 0.9955], ["S", 0.7823, 0.3508, 0.1055], ["W", 0.282, 0.0179, 0.0507], ["S", 0.9493, 0.6843, 0.9957], ["S", 0.9486, 0.6846, 0.1059], ["W", 0.1153, 0.1842, 0.0505], ["S", 0.7819, 0.8507, 0.9955], ["S", 0.7821, 0.8509, 0.1056], ["W", 0.282, 0.5178, 0.051], ["S", 0.948, 0.1834, 0.9956], ["S", 0.9488, 0.1842, 0.1055], ["W", 0.4494, 0.8513, 0.0508], ["S", 0.1158, 0.5189, 0.9961], ["S", 0.1143, 0.5164, 0.1057], ["W", 0.4498, 0.3511, 0.0511], ["S", 0.1156, 0.0177, 0.9954], ["S", 0.1145, 0.0178, 0.1053], ["W", 0.6156, 0.6841, 0.0506], ["S", 0.2844, 0.3514, 0.9965], ["S", 0.2819, 0.3505, 0.1059], ["W", 0.782, 0.0175, 0.0505], ["S", 0.4486, 0.6842, 0.9958], ["S", 0.4493, 0.6843, 0.1057], ["W", 0.6156, 0.1841, 0.0505], ["S", 0.2821, 0.8508, 0.996], ["S", 0.2826, 0.8512, 0.1058], ["W", 0.7825, 0.5178, 0.0507], ["S", 0.4488, 0.1845, 0.9957], ["S", 0.4494, 0.184, 0.1058], ["W", 0.9488, 0.851, 0.0505], ["S", 0.6156, 0.5174, 0.9957], ["S", 0.6164, 0.5181, 0.1059], ["W", 0.9488, 0.3507, 0.0504], ["S", 0.6153, 0.0173, 0.9955], ["S", 0.6162, 0.0183, 0.1056], ["Si", 0.7458, 0.7204, 0.8049], ["N", 0.933, 0.3491, 0.6822], ["O", 0.8725, 0.0313, 0.7994], ["O", 0.2521, 0.6391, 0.2051], ["O", 0.4944, 0.0754, 0.5525], ["O", 0.1255, 0.4338, 0.3162], ["N", 0.1514, 0.1106, 0.78], ["Si", 0.307, 0.3751, 0.6866], ["O", 0.3478, 0.8134, 0.5813], ["O", 0.6881, 0.5605, 0.8223], ["Si", 0.8726, 0.2102, 0.721], ["O", 0.0012, 0.4563, 0.599], ["O", 0.3134, 0.8562, 0.2616], ["Si", 0.917, 0.8136, 0.6095], ["O", 0.0494, 0.678, 0.4911], ["O", 0.4418, 0.1142, 0.4458], ["O", 0.604, 0.1741, 0.6963], ["O", 0.4645, 0.2705, 0.3249], ["O", 0.0835, 0.5816, 0.4061], ["O", 0.2439, 0.9211, 0.5151], ["O", 0.2729, 0.8371, 0.7404], ["Si", 0.4626, 0.7297, 0.4748], ["O", 0.2685, 0.08, 0.3794], ["O", 0.0139, 0.2158, 0.7381], ["Si", 0.084, 0.1177, 0.7252], ["Si", 0.6571, 0.1086, 0.5596], ["Si", 0.946, 0.4283, 0.416], ["O", 0.0402, 0.7758, 0.2498], ["Si", 0.6526, 0.0907, 0.6608], ["Si", 0.5692, 0.8657, 0.8141], ["Si", 0.2525, 0.6812, 0.4097], ["O", 0.3666, 0.4651, 0.559], ["Si", 0.6974, 0.6897, 0.5398], ["Si", 0.8885, 0.7914, 0.7139], ["O", 0.4039, 0.8294, 0.8234], ["O", 0.616, 0.7256, 0.3363], ["Si", 0.9539, 0.657, 0.2894], ["Si", 0.4127, 0.9058, 0.7719], ["N", 0.6398, 0.3205, 0.863], ["O", 0.2387, 0.9982, 0.2036], ["O", 0.6645, 0.0157, 0.8417], ["Si", 0.1029, 0.1451, 0.6211], ["O", 0.3459, 0.2477, 0.4999], ["O", 0.8464, 0.947, 0.4545], ["N", 0.602, 0.7143, 0.4976], ["Si", 0.2776, 0.3127, 0.5351], ["Si", 0.4453, 0.6496, 0.3319], ["O", 0.1669, 0.2159, 0.3266], ["O", 0.445, 0.0255, 0.3555], ["O", 0.6259, 0.3468, 0.7668], ["O", 0.8492, 0.7027, 0.3137], ["Si", 0.0329, 0.6082, 0.6169], ["N", 0.221, 0.0181, 0.2973], ["O", 0.6287, 0.9471, 0.5674], ["O", 0.007, 0.3704, 0.4561], ["Si", 0.461, 0.2665, 0.4622], ["Si", 0.0939, 0.4891, 0.6966], ["Si", 0.9155, 0.2958, 0.624], ["N", 0.9799, 0.9649, 0.3651], ["O", 0.8534, 0.7388, 0.6599], ["O", 0.0956, 0.5616, 0.7474], ["Si", 0.0802, 0.2691, 0.864], ["N", 0.9016, 0.4833, 0.2744], ["O", 0.0016, 0.7489, 0.7341], ["N", 0.4408, 0.4415, 0.6517], ["Si", 0.0013, 0.4754, 0.32], ["O", 0.961, 0.9595, 0.7139], ["O", 0.0591, 0.9013, 0.4505], ["O", 0.332, 0.3657, 0.7433], ["O", 0.4959, 0.6937, 0.6092], ["O", 0.6205, 0.5622, 0.5764], ["Si", 0.4995, 0.8386, 0.6028], ["N", 0.1795, 0.1961, 0.6755], ["O", 0.5249, 0.9348, 0.6493], ["Si", 0.7495, 0.3441, 0.4938], ["O", 0.5599, 0.8055, 0.4271], ["O", 0.8064, 0.8201, 0.574], ["O", 0.6266, 0.759, 0.8226], ["O", 0.9033, 0.3727, 0.3626], ["O", 0.8025, 0.3992, 0.4407], ["Si", 0.2065, 0.3683, 0.3468], ["Si", 0.6981, 0.7994, 0.4462], ["N", 0.2974, 0.5999, 0.4551], ["Si", 0.1214, 0.7104, 0.7245], ["O", 0.7387, 0.1984, 0.513], ["O", 0.1759, 0.333, 0.4994], ["O", 0.4381, 0.851, 0.4976], ["O", 0.1272, 0.3575, 0.9121], ["Si", 0.618, 0.2006, 0.753], ["N", 0.3859, 0.4727, 0.3418], ["Si", 0.4852, 0.3991, 0.3603], ["O", 0.8486, 0.4603, 0.5318], ["Si", 0.1735, 0.4181, 0.4547], ["O", 0.8109, 0.6696, 0.5082], ["O", 0.4124, 0.6809, 0.2796], ["N", 0.7732, 0.2035, 0.7685], ["N", 0.7787, 0.7363, 0.4092], ["O", 0.0576, 0.1088, 0.8672], ["N", 0.1114, 0.6446, 0.668], ["O", 0.2014, 0.3506, 0.8247], ["O", 0.2229, 0.4676, 0.6855], ["N", 0.2604, 0.8386, 0.425], ["O", 0.2042, 0.1984, 0.576], ["N", 0.7371, 0.194, 0.6111], ["Si", 0.8096, 0.1318, 0.8164], ["N", 0.9763, 0.6985, 0.5849], ["Si", 0.3703, 0.7573, 0.2397], ["Si", 0.2002, 0.9081, 0.2516], ["O", 0.9266, 0.2504, 0.8508], ["O", 0.776, 0.0755, 0.6875], ["Si", 0.4758, 0.5322, 0.6041], ["O", 0.9948, 0.2078, 0.6123], ["N", 0.9161, 0.8358, 0.8255], ["O", 0.5511, 0.8907, 0.7573], ["O", 0.7525, 0.7239, 0.7476], ["O", 0.6479, 0.5083, 0.355], ["O", 0.4219, 0.3197, 0.8219], ["O", 0.4728, 0.074, 0.7762], ["Si", 0.9337, 0.8987, 0.4175], ["Si", 0.0054, 0.0162, 0.8185], ["O", 0.6022, 0.3414, 0.4928], ["O", 0.1774, 0.3564, 0.4028], ["Si", 0.378, 0.9169, 0.536], ["Si", 0.5925, 0.3893, 0.8184], ["Si", 0.3707, 0.104, 0.329], ["O", 0.0348, 0.9743, 0.6185], ["O", 0.3474, 0.6933, 0.3644], ["Si", 0.7308, 0.6788, 0.3532], ["Si", 0.149, 0.8343, 0.4699], ["O", 0.455, 0.347, 0.4151], ["Si", 0.2809, 0.2864, 0.793], ["Si", 0.1282, 0.0569, 0.3405], ["O", 0.0675, 0.6487, 0.3255], ["Si", 0.3578, 0.0037, 0.4048], ["O", 0.5057, 0.8634, 0.2083], ["Si", 0.921, 0.6277, 0.5279], ["H", 0.1743, 0.5567, 0.2186], ["H", 0.8138, 0.407, 0.2591], ["H", 0.5607, 0.8266, 0.1947], ["H", 0.2584, 0.9588, 0.1763], ["H", 0.9672, 0.7875, 0.8383], ["H", 0.7363, 0.367, 0.8775], ["H", 0.2269, 0.4154, 0.9169], ["H", 0.5724, 0.2285, 0.8784]]}, "definitions": "The barrier for holes is the channel's valence edge less the insulator's, and that for electrons is the insulator's conduction edge less the channel's. By our own rule, the glass's valence edge passes over one filled level for every 20 anions, which in oxides usually puts it 0.2 to 0.7 eV under the highest, and with nitrogen can put it further. Its conduction edge passes over up to as many empty levels that are spread over fewer than ten atoms.", "run_times": ["r²SCAN and HSE06 on the channel in our DFT code, 2 runs (3 to 12 atoms): 22 to 28 s each on 16 vCPUs (AMD EPYC, Intel Xeon).", "melt, quench and vibrations of the glass with PET-MAD, 6 runs (121 atoms): 1,526 to 1,768 s each on 4 vCPUs (Intel Xeon).", "r²SCAN relaxation of the glass in our DFT code, 6 runs (121 atoms): 119 to 493 s each on 16 vCPUs (AMD EPYC, Intel Xeon).", "levels of the glass in our DFT code, once with HSE06 and twice with dielectric-dependent PBE0, 6 runs (121 atoms): 172 to 542 s each on 16 vCPUs (AMD EPYC, Intel Xeon).", "melt and quench of the film with PET-MAD, 16 runs (144 atoms): 1,155 to 2,619 s each on 4 vCPUs (AMD EPYC, Intel Xeon).", "relaxation of the sheet on the film with PET-MAD and D3, 16 runs (180 atoms): 574 to 1,350 s each on 4 vCPUs (AMD EPYC).", "r²SCAN+rVV10 relaxation of the stack in our DFT code, 16 runs (180 atoms): 76 to 167 s each on 16 vCPUs (AMD EPYC)."]}